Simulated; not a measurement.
{"formula": "Sr6CdHf(BO3)6", "space_group": "R-3", "property": "band gap under pressure", "method": {"name": "r²SCAN, from cells of slightly less and more volume with the shape and atoms relaxed, at 0 K", "program": "dft", "known_error": "In our tests of r²SCAN on nine mostly stiff crystals without moments, the gap's dE/d ln V was on average 1.0 eV from the measured one and its dE/dP 7 meV per GPa, though a soft crystal's error per GPa can be many times that."}, "notes": ["The slopes leave out spin–orbit coupling, which can change them.", "The remaining notes are on the crystal's structure and ground state.", "The gap in r²SCAN is typically 20 to 30% too narrow, by our tests."], "structure": {"cell": {"a": 12.229, "c": 9.318}, "sites": [["Sr", "18f", 0.0343, 0.467, 0.3125], ["Cd", "3a", 0, 0, 0], ["Hf", "3b", 0, 0, 0.5], ["B", "18f", 0.0599, 0.1947, 0.2364], ["O", "18f", 0.0092, 0.265, 0.1883], ["O", "18f", 0.031, 0.8666, 0.1533], ["O", "18f", 0.0443, 0.1591, 0.3817]], "relaxed_in": "r²SCAN", "starting_structure": "a calculated one from the Materials Cloud three-dimensional crystals database, as copied in the data set Massive Atomic Diversity"}, "values": {"gap_slope_with_pressure_meV_per_GPa": 97.4, "gap_slope_with_log_volume_eV": -7.49, "least_direct_gap_slope_with_log_volume_eV": -8.3, "hydrostatic_bulk_modulus_GPa": 76.8}, "ground_state": {"method": "r²SCAN", "program": "dft", "energy_above_hull_meV_per_atom": 0, "band_gap_eV": 4.88, "band_gap_with_spin_orbit_eV": 4.88, "magnetic_order": "none"}, "notes_on_the_results": {"notes": ["With 2% less and more volume (steps of 0.02 in ln V), and the shape and atoms relaxed, the pressure changes by +1.65 and −1.42 GPa, which is a bulk modulus of 76.8 GPa. Each 1% of volume changes a by 0.41% and c by 0.18%.", "The r²SCAN gap changes by +146 meV when squeezed and by −153 meV when stretched, so dE/d ln V is −7.49 eV and dE/dP is 97.4 meV per GPa.", "The least direct gap changes by +164 meV when squeezed and by −168 meV when stretched, so its dE/d ln V is −8.30 eV and its dE/dP is 108.0 meV per GPa."]}, "run_times": {"this_property": ["r²SCAN relaxation in a fixed cell, 5 runs (32 atoms, 100 k-points): from 14 s (1 step) to 38 s (6 steps) on 16 vCPUs (AMD EPYC), summing to 2.2 min.", "r²SCAN single point with band energies, 3 runs (32 atoms, 3×3×3 k-mesh, bands at 28 k-points): 11 to 12 s each on 16 vCPUs (AMD EPYC), summing to 35 s.", "Together these used 45 vCPU-minutes."]}}